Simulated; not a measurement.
{"material": "amorphous Si₂₀As₁₃Se₆₇", "family": "selector and phase-change alloys", "design": {"base": "Se", "second": "Si", "second_percent": 20, "third": "As", "third_percent": 13, "fourth": null, "fourth_percent": 0}, "nominal_atomic_percent": {"As": 13.0, "Se": 67.0, "Si": 20.0}, "method": "One cell of this glass, which learned potentials quenched from the melt and DFT then relaxed. One cell's values scatter about the glass's. The melts were cooled under a load, which was chosen to bring six trial glasses near their measured densities. So fast a quench leaves more disorder than a real glass has, and the composition may really crystallise or unmix. VASP then calculated the cells in r²SCAN+rVV10 at one k-point, without spin. A cell counts as relaxed if no force is over 0.15 eV/Å. A learned potential proposes how the ions follow a strain or a field, and directions in which it slides are pinned. That can leave one cell's modulus a fifth too high. The moduli are Voigt's averages, an upper bound. Neighbours are counted within 0.4 Å of the sum of their covalent radii but not across four-membered rings, and their means are over the atoms. The mean bond length averages each kind of bond's median. The formation energy is from the elements' crystals and molecules, whose runs had their own cutoff and k-meshes, with no correction. The electrons' responses are plain r²SCAN's. The spectrum is of independent electrons on a finer mesh, with the empty bands raised by HSE06's shift. Tauc's line is fitted where α is 100,000 to 400,000 per cm. The index is at 1550 nm, from that spectrum alone. The index leaves out the defects' absorption, below the Tauc gap or under 0.25 eV in r²SCAN. A nearly gapless cell's index can be a fifth from the others'.", "check_against_measurements": {"summary": "Against measurements on chalcogenide films and glasses, this method's mean error, and its root-mean-square error in a change, were: density 3% low and 4% (32 cases, and 1 with no value); Young's modulus 14% low and 20% (32 cases); index 7% high and 11% (18 cases); dielectric constant κ 4% high and 24% (8 cases, and 2 with no value); Tauc gap 22% low and 29% (27 cases). Over amorphous materials of all sorts, they were 1% high and 2% for 50 bond lengths, and 1% high and 13% for 53 coordination numbers. Between like materials the Tauc gap did no better than predicting no change. There were too few cases to judge dielectric constant κ. No formation energy or thermal conductivity was compared.", "properties": {"density": {"bar": "met", "least_change_taken_as_resolved": "10%"}, "Young's modulus": {"bar": "missed, with an error in a change of 20%, against a bar of 13% and 44% for predicting no change", "least_change_taken_as_resolved": "22%"}, "refractive index": {"bar": "missed, with an error in a change of 11%, against a bar of 3.5% and 22% for predicting no change", "least_change_taken_as_resolved": "13%"}, "mean bond length": {"bar": "missed, with an error in a change of 2.7% among films, against a bar of 2% and 22% for predicting no change", "least_change_taken_as_resolved": "4%"}, "mean coordination number": {"bar": "missed, with an error in a change of 13% (15% among films), against a bar of 10% and 69% for predicting no change", "least_change_taken_as_resolved": "17%"}}, "failed": {"Tauc gap, between like materials": "an error in a change of 29%, against a bar of 9% and 24% for predicting no change"}}, "atoms_in_the_cell": {"As": 12, "Se": 66, "Si": 20}, "density_g_per_cm3": 3.609, "youngs_modulus_gpa": 11.118, "mean_coordination": 2.531, "mean_bond_length_angstrom": 2.332, "formation_energy_ev_per_atom": -0.268, "static_dielectric_constant": 6.734, "refractive_index": 2.265, "tauc_gap_ev": 2.161, "bulk_modulus_gpa": 8.853, "shear_modulus_gpa": 4.307, "electronic_dielectric_constant": 5.084, "hse06_gap_between_levels_at_gamma_ev": 2.418, "failures": [], "structure_from_the_learned_potential": {"cubic_cell_side_angstrom": 14.467, "positions_angstrom": {"As": [[5.891, 2.512, 11.315], [12.906, 6.651, 10.991], [2.02, 8.678, 12.359], [12.116, 10.078, 0.819], [1.811, 11.468, 9.563], [11.456, 0.99, 7.305], [12.045, 3.532, 10.317], [8.863, 2.264, 1.166], [8.666, 0.028, 0.043], [0.034, 0.896, 10.014], [11.949, 6.026, 2.365], [7.23, 5.658, 0.61]], "Se": [[5.595, 9.074, 0.29], [9.707, 1.874, 5.878], [11.101, 2.632, 0.287], [9.234, 9.338, 8.303], [7.584, 5.093, 2.932], [6.837, 10.611, 5.069], [12.877, 8.757, 13.386], [13.971, 11.266, 1.871], [1.741, 9.063, 9.049], [13.639, 5.396, 0.824], [6.1, 1.839, 6.567], [4.813, 5.57, 0.461], [7.209, 4.726, 6.37], [7.237, 14.166, 3.876], [12.923, 8.038, 3.33], [6.304, 0.32, 14.164], [5.056, 0.613, 10.054], [8.554, 13.699, 11.024], [14.039, 0.4, 0.708], [14.173, 11.305, 10.782], [1.609, 14.295, 11.523], [11.682, 11.985, 13.795], [4.247, 13.213, 6.019], [9.496, 11.542, 11.031], [0.92, 6.43, 6.119], [2.57, 3.32, 2.18], [10.723, 10.514, 5.052], [11.343, 12.218, 8.341], [12.58, 14.029, 5.701], [7.307, 7.107, 6.332], [3.433, 10.727, 12.361], [3.325, 3.705, 5.952], [4.063, 6.747, 7.677], [13.638, 2.395, 11.706], [1.815, 8.203, 0.314], [7.933, 11.47, 1.623], [4.51, 12.0, 2.355], [11.137, 13.872, 2.426], [13.069, 2.777, 6.996], [8.516, 10.125, 12.599], [13.355, 5.207, 9.139], [12.488, 2.729, 3.491], [1.782, 2.201, 8.983], [3.699, 2.934, 12.279], [11.116, 6.776, 6.129], [7.805, 3.583, 13.95], [6.01, 3.356, 3.118], [9.822, 0.597, 12.437], [3.926, 7.285, 11.836], [3.068, 9.77, 5.51], [8.547, 2.366, 9.336], [5.681, 4.496, 9.848], [5.693, 12.687, 13.257], [13.076, 9.24, 7.764], [0.114, 4.915, 4.477], [7.861, 13.441, 7.54], [6.918, 8.98, 11.264], [9.18, 7.929, 2.988], [1.229, 1.127, 4.651], [9.244, 5.899, 9.259], [3.936, 6.675, 3.74], [0.667, 12.471, 7.634], [11.383, 5.096, 12.04], [5.199, 10.3, 8.282], [10.313, 7.219, 1.033], [0.49, 6.041, 12.171]], "Si": [[1.796, 3.323, 4.325], [5.04, 9.117, 12.545], [3.045, 1.414, 10.712], [8.135, 1.253, 7.395], [5.871, 11.324, 0.637], [9.269, 7.238, 7.416], [3.478, 8.956, 7.612], [6.57, 12.074, 3.322], [11.071, 10.203, 7.3], [6.334, 14.125, 5.958], [14.385, 7.184, 14.083], [13.535, 1.523, 5.148], [4.872, 11.017, 6.14], [13.447, 11.341, 8.63], [12.766, 13.001, 1.046], [10.959, 8.331, 4.439], [4.32, 4.749, 2.517], [12.212, 1.288, 1.754], [7.616, 4.402, 8.651], [3.112, 5.958, 5.76]]}}, "structure_relaxed_by_dft": {"cubic_cell_side_angstrom": 14.535, "positions_angstrom": {"As": [[5.927, 2.49, 11.322], [12.951, 6.668, 11.061], [2.03, 8.722, 12.443], [12.108, 10.068, 0.851], [1.85, 11.528, 9.593], [11.481, 0.983, 7.316], [12.129, 3.544, 10.276], [8.84, 2.206, 1.195], [8.727, 0.012, 14.506], [0.028, 0.85, 10.013], [12.003, 6.026, 2.375], [7.269, 5.612, 0.629]], "Se": [[5.684, 9.14, 0.267], [9.728, 1.857, 5.875], [11.084, 2.716, 0.38], [9.329, 9.382, 8.359], [7.617, 5.039, 2.949], [6.869, 10.669, 5.13], [12.986, 8.815, 13.471], [13.886, 11.345, 1.948], [1.754, 9.097, 9.099], [13.706, 5.413, 0.843], [6.111, 1.854, 6.56], [4.853, 5.58, 0.493], [7.266, 4.778, 6.41], [7.252, 14.213, 3.917], [13.001, 8.047, 3.352], [6.376, 0.312, 14.122], [5.055, 0.627, 10.022], [8.602, 13.824, 11.042], [13.977, 0.369, 0.686], [14.249, 11.381, 10.768], [1.624, 14.379, 11.55], [11.606, 11.992, 13.923], [4.271, 13.264, 6.082], [9.535, 11.663, 11.002], [0.979, 6.492, 6.17], [2.552, 3.383, 2.25], [10.719, 10.522, 5.055], [11.433, 12.274, 8.319], [12.668, 14.11, 5.744], [7.351, 7.149, 6.366], [3.386, 10.79, 12.483], [3.342, 3.747, 6.021], [4.11, 6.788, 7.728], [13.685, 2.374, 11.68], [1.839, 8.17, 0.337], [8.014, 11.502, 1.68], [4.576, 12.044, 2.362], [11.096, 14.008, 2.472], [13.103, 2.77, 7.061], [8.6, 10.195, 12.572], [13.434, 5.294, 9.171], [12.592, 2.76, 3.524], [1.768, 2.196, 8.998], [3.737, 2.926, 12.291], [11.18, 6.824, 6.166], [7.75, 3.49, 14.045], [6.01, 3.339, 3.168], [9.903, 0.647, 12.451], [3.97, 7.372, 11.896], [3.09, 9.819, 5.555], [8.59, 2.389, 9.351], [5.748, 4.523, 9.911], [5.806, 12.696, 13.312], [13.171, 9.301, 7.719], [0.109, 4.97, 4.569], [7.871, 13.546, 7.612], [6.914, 9.136, 11.289], [9.255, 7.885, 2.998], [1.257, 1.171, 4.746], [9.293, 5.954, 9.294], [4.017, 6.694, 3.789], [0.721, 12.527, 7.644], [11.484, 5.031, 12.071], [5.197, 10.356, 8.335], [10.382, 7.187, 1.023], [0.486, 6.09, 12.241]], "Si": [[1.798, 3.377, 4.407], [5.056, 9.227, 12.607], [3.051, 1.423, 10.717], [8.145, 1.291, 7.408], [5.958, 11.381, 0.654], [9.326, 7.291, 7.443], [3.488, 8.987, 7.657], [6.62, 12.11, 3.358], [11.145, 10.241, 7.301], [6.352, 14.191, 6.004], [14.452, 7.205, 14.175], [13.619, 1.553, 5.198], [4.897, 11.066, 6.188], [13.539, 11.401, 8.602], [12.685, 13.061, 1.081], [11.024, 8.35, 4.442], [4.344, 4.763, 2.562], [12.218, 1.323, 1.792], [7.67, 4.445, 8.694], [3.163, 6.005, 5.805]]}}, "run_times": ["melt and quench on a learned NEP in LAMMPS, and an anneal on PET-MAD-S 1.6, 6 runs (98 to 102 atoms): 1,008 to 1,158 s each on 4 vCPUs (AMD EPYC).", "r²SCAN+rVV10 relaxation in VASP, 6 runs (98 to 102 atoms): 344 to 1,510 s each on 16 vCPUs (AMD EPYC, Intel Xeon).", "r²SCAN response to a field in VASP, 4 runs (98 to 102 atoms): 769 to 2,119 s each on 16 vCPUs (AMD EPYC, Intel Xeon).", "r²SCAN+rVV10 force constants in VASP, 4 runs (98 to 102 atoms): 693 to 988 s each on 16 vCPUs (AMD EPYC).", "r²SCAN+rVV10 elastic constants in VASP, 6 runs (98 to 102 atoms): 870 to 1,180 s each on 16 vCPUs (AMD EPYC, Intel Xeon).", "HSE06 levels in VASP, 4 runs (98 to 102 atoms): 182 to 283 s each on 16 vCPUs (AMD EPYC).", "r²SCAN optical spectrum in VASP, 4 runs (98 to 102 atoms): 376 to 1,246 s each on 16 vCPUs (AMD EPYC, Intel Xeon)."]}